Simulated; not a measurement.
{"step": "CC(O)CHC(CF3)O* → CHC(CF3)O* + CCO*", "face": "Ru(0001)", "about": "Part of a network of reactions for the thermal atomic layer deposition of Ru on itself. The slab was cut from the crystal at rev-vdW-DF2's lattice (a = 2.711, c = 4.276 Å), and is 6.4 Å thick, with its lowest 50% of atoms held. In rev-vdW-DF2's tests of this slab with Cl, CO and an adatom, a finer k-mesh than the energies' moved an energy of adsorption by up to 0.01 eV (0.5%), a wider cell (where the site was the same) by 0.01 eV (0.6%), and more held layers by 0.07 eV (3.3%), where the percentages are of those energies' mean size.", "method": "Plane-wave PAW DFT in our DFT code. rev-vdW-DF2 made the structures and vibrations, from starts that learned potentials proposed, and r²SCAN+rVV10, optB88-vdW and RPBE are single points on those structures. optB88-vdW is close kin to rev-vdW-DF2, so their agreement shows little, and RPBE has no dispersion, so it binds large fragments too weakly. A star marks what is adsorbed. Each fragment is alone in its cell on a clean face, where a film that grows is crowded and rough. Energies are electronic, with no zero-point energy unless they say so. The slab is Ru100, with its lowest 50 atoms held, in a cell of 1.59 nm² by 25 Å, with a dipole correction. Its k-mesh is 2×2 shifted for structures and 3×3 shifted for energies, which are extrapolated from a Gaussian smearing of 0.2 eV. Each energy had a search for lower electronic states. rev-vdW-DF2's also tested for a magnet, and the other methods have spin only where it found one. Wavenumbers are with the slab held still, so by the reduced mass the stretch of a bond to one of its atoms is too low, by up to about half where that atom is much the lighter. Reactants and products are each at their lowest found, and apart, from runs that aren't among those timed here. Atoms count as bonded within 1.22 times the sum of their covalent radii plus 0.1 Å, and hollows of different stacking aren't told apart.", "search": "The learned potential PET-MAD began 18 scans and 40 guesses with the bonds half made, and refined the lowest, which it also tried at 24 other places. Another learned potential climbed from 32 copies of the lowest tops. DFT tried 3 of the lowest paths, and a lower one may exist. Moves between sites and conformers are taken to be faster than the step. One calculator jumped between all these structures, which is the likely cause of any warning on its trajectory's energy.", "known_errors": ["Against 15 barriers of small molecules on Ru, Rh, Ir and NiAl, derived from measurements (three are those of functionals that match molecular beams, one of them RPBE), the mean absolute error was 0.41 eV (46% of the mean size) in rev-vdW-DF2, 0.50 (55%) in r²SCAN+rVV10, 0.35 (39%) in optB88-vdW and 0.16 (18%) in RPBE. On average rev-vdW-DF2 put the 7 from the gas 0.56 eV (77%) too low, the 5 splittings on the surface 0.29 eV (31%) too low and the 3 recombinations 0.28 eV (22%) too high. In rev-vdW-DF2, 29 differences between them of over 0.2 eV (0.87 on average) were 58% off, and 86% had the right sign. So rev-vdW-DF2 missed our pass mark (0.2 eV and 25%, with differences under 50% off and 85% right in sign). RPBE met it. Trends between faces are barely tested. No measured case had a halogen, a precursor or a large ligand, or was on Mo or a silicide.", "A random 162 steps were searched again on PET-MAD alone, about three times as hard and from another seed. In rev-vdW-DF2 its top was over 0.1 eV lower (about 14% of a typical barrier) in 24, and that much higher in 11. Only 10 of the lower ones were converged saddles that lead to the products, and those were at most 0.5 eV lower.", "As a test of the program alone, VASP made r²SCAN+rVV10 single points on the same structures for 1099 steps of smaller fragments without spin. Its barriers differed from our DFT code's by a mean 0.004 eV (0.6% of their mean size), and by at most 0.03."], "outcome": "The top is a saddle that was converged on DFT's forces, with a negative curvature along its mode. DFT relaxations from its two sides gave the structures before and after it. Those could stop at 0.05 eV/Å, so either may be a shelf and no true minimum.", "top_above_the_reactants_eV": {"rev-vdW-DF2": 0.53, "r²SCAN+rVV10": 0.7, "optB88-vdW": 0.54, "RPBE": 0.29, "range": "0.41 eV, 80% of their mean size (0.17 eV without RPBE)"}, "reaction_energy_eV": {"rev-vdW-DF2": -0.41, "r²SCAN+rVV10": -0.3, "optB88-vdW": -0.43, "RPBE": -0.83, "range": "0.53 eV, 108% of their mean size (0.13 eV without RPBE)", "signs": "agree"}, "rates": {"about": "By transition-state theory, at kT/h over the highest in free energy of the top and the two sides, with no tunnelling, diffusion or count of equivalent paths. Where two fragments meet, a constant is per site, and is to be multiplied by both coverages. The adsorbate's atoms vibrate harmonically on a rigid slab, with imaginary modes and those under 50 cm⁻¹ raised to that, which understates the entropy of what is loosely bound.", "°C": [200, 300, 400], "forward": {"rev-vdW-DF2_zero_point_change_to_the_top_eV": -0.11, "rev-vdW-DF2_prefactor_over_the_top_at_300_°C_per_s": "6.8e+13", "log10_rate_constant_per_s": {"rev-vdW-DF2": [9.2, 10.1, 10.7], "r²SCAN+rVV10": [7.4, 8.7, 9.5], "optB88-vdW": [9.1, 10.0, 10.7], "RPBE": [11.8, 12.2, 12.5], "range": [4.4, 3.5, 3.0], "range_without_RPBE": [1.8, 1.4, 1.2]}}, "backward": {"rev-vdW-DF2_zero_point_change_to_the_top_eV": -0.02, "rev-vdW-DF2_prefactor_over_the_top_at_300_°C_per_s": "1.0e+12", "log10_rate_constant_per_s": {"rev-vdW-DF2": [2.1, 3.9, 5.1], "r²SCAN+rVV10": [1.5, 3.4, 4.7], "optB88-vdW": [1.8, 3.6, 4.8], "RPBE": [0.2, 2.3, 3.7], "range": [1.9, 1.6, 1.4], "range_without_RPBE": [0.6, 0.5, 0.4]}}}, "in_rev-vdW-DF2": {"apart": {"CC(O)CHC(CF3)O*": "C to 3 Ru; C to 1 Ru (×3); O to 1 Ru; O to 2 Ru", "CHC(CF3)O*": "C to 3 Ru; C to 1 Ru; O to 1 Ru", "CCO*": "C to 3 Ru"}, "along_the_path": {"before": {"eV_against_the_top_on_the_structures_mesh": -0.02, "parting_C2–C4_Å": 1.57, "bonded": "C to 3 Ru; C to 1 Ru (×3); O to 1 Ru"}, "top": {"eV_against_the_top_on_the_structures_mesh": 0.0, "parting_C2–C4_Å": 1.73, "bonded": "C to 3 Ru; C to 1 Ru (×2); C to 2 Ru; O to 1 Ru"}, "after": {"eV_against_the_top_on_the_structures_mesh": -0.9, "parting_C2–C4_Å": 3.15, "bonded": "C to 3 Ru (×2); C to 1 Ru; O to 1 Ru"}}, "at_the_top": {"bonds_to_the_slab_Å": {"C1–Ru(s)": [2.01, 2.03, 2.06], "C2–Ru(s)": [2.41], "C4–Ru(s)": [2.17, 2.36], "C6–Ru(s)": [2.23], "O7–Ru(s)": [2.04]}, "own_bonds_Å": {"C1–C2": 1.45, "C2–O3": 1.2, "C2–C4": 1.73, "C4–C6": 1.47, "C6–O7": 1.34, "C6–C8": 1.53, "C8–F9": 1.35, "C8–F10": 1.36, "C8–F11": 1.36}, "bader_charge_e": -1.35, "bader_charges_e": {"C1": -0.51, "C2": 0.98, "O3": -1.04, "C4": -0.3, "C6": 0.57, "O7": -0.99, "C8": 1.75, "F9": -0.61, "F10": -0.64, "F11": -0.64}, "work_function_eV": {"clean": 5.29, "with_it": 5.74}, "d_band_centre_of_the_bonded_atoms_when_clean_eV": -1.46, "largest_move_of_a_slab_atom_Å": 0.12, "wavenumbers_cm-1": "262i 49 51 59 69 132 150 185 202 265 291 360 412 439 464 493 504 546 572 597 649 678 764 889 968 988 1075 1085 1114 1187 1240 1697 2823", "structure_Å": "C1 0.00 0.00 1.27; C2 -0.04 1.01 2.32; O3 -0.63 1.14 3.36; C4 0.93 2.33 1.78; H5 1.93 2.05 2.18; C6 0.46 3.69 2.12; O7 -0.83 3.99 2.01; C8 1.15 4.45 3.25; F9 0.62 4.11 4.44; F10 1.00 5.79 3.11; F11 2.48 4.19 3.30; Ru(s) 1.39 -0.83 0.09; Ru(s) -0.05 1.61 -0.01; Ru(s) -1.43 -0.81 0.08; Ru(s) 1.33 3.90 0.07; Ru(s) -1.39 3.91 0.05"}}, "notes": ["Whatever has over nine atoms other than H is in a wider cell than the rest. Each energy is taken against its own cell's clean slab."], "run_times": ["a search for a fragment's poses with the learned potential PET-MAD (111 atoms): 1,221 s on 16 vCPUs (Intel Xeon).", "a search for a step's saddles with the learned potential PET-MAD (111 atoms): 992 s on 16 vCPUs (Intel Xeon).", "rev-vdW-DF2 search for a saddle and its ends in our DFT code, with the learned potential PET-MAD choosing the steps (111 atoms): 1,720 s on 16 vCPUs (AMD EPYC).", "rev-vdW-DF2 relaxation of a slab in our DFT code (100 atoms): 82 s on 16 vCPUs (AMD EPYC).", "rev-vdW-DF2 single point on a slab in our DFT code, with a search for lower electronic states, 3 runs (100 to 111 atoms): 47 to 1,738 s each on 16 vCPUs (AMD EPYC, Intel Xeon).", "r²SCAN+rVV10 single point on a slab in our DFT code, with a search for lower electronic states, 2 runs (100 to 111 atoms): 266 to 515 s each on 16 vCPUs (AMD EPYC, Intel Xeon).", "optB88-vdW single point on a slab in our DFT code, with a search for lower electronic states, 2 runs (100 to 111 atoms): 78 to 169 s each on 16 vCPUs (AMD EPYC, Intel Xeon).", "RPBE single point on a slab in our DFT code, with a search for lower electronic states, 2 runs (100 to 111 atoms): 54 to 89 s each on 16 vCPUs (AMD EPYC).", "searches for saddles and their ends with a learned potential, and not DFT (111 atoms): 22 s on one shared H100.", "rev-vdW-DF2 force constants of an adsorbate by finite differences in our DFT code, 2 runs (111 atoms): 836 to 1,274 s each on 16 vCPUs (AMD EPYC)."]}